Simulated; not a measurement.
{"formula": "Zr0.75Nb2.25Zn3N", "space_group": "Fd-3m", "property": "random alloy", "of": {"alloy": "(Zr1-xNbx)3Zn3N", "x": 0.75}, "method": {"name": "r²SCAN on a special quasirandom cell of 56 atoms, at 0 K and without the entropy of mixing", "program": "The DFT code, and icet 4.0 for the arrangement", "known_error": "We have no test on such alloys, and in our tests on eight alloys of two metals, the mixing energy missed the measured or fitted one by 17 meV per atom on average, and by 48 in Cu–Au."}, "notes": ["The distances are means over each shared site's 2 nearest atoms.", "The formation energy is relative to bcc Nb, ω-Zr (lower in r²SCAN than its usual form), hcp Zn and N₂ molecules."], "values": {"mixing_energy_meV_per_atom": 2.0, "interaction_parameter_eV_per_shared_site": 0.025, "formation_energy_eV_per_atom": -0.669, "density_g_per_cm3": 7.99, "volume_Å3_per_atom": 14.49, "volume_above_vegards_law_percent": 0.4, "mean_nearest_neighbour_distances_Å": {"Zr–N": 2.23, "Nb–N": 2.17}}, "structure": {"origin_choice": 2, "cell": {"a": 11.751}, "sites": [[{"Zr": 0.25, "Nb": 0.75}, "48f", 0.4436, 0.125, 0.125], ["Zn", "16c", 0, 0, 0], ["Zn", "32e", 0.2062, 0.2062, 0.2062], ["N", "16d", 0.5, 0.5, 0.5]], "relaxed_in": "r²SCAN", "starting_structure": "one between the relaxed Zr3Zn3N and Nb3Zn3N, both begun in the structure of Zr3Zn3N, which is a calculated one from the Materials Project"}, "ground_state": {"method": "r²SCAN", "program": "dft", "energy_above_hull_meV_per_atom": 37}, "notes_on_the_results": {"notes": ["Among measured and predicted phases the hull is of Nb6Zn6N (Fd-3m), NbZn2 (P6_3/mmc) and ZrN (P6_3/mmc), and lies 35 meV per atom below the end members in this structure, from which the mixing energy is taken.", "The mixing energy takes the end members on their usual meshes, and would be 2.0 meV per atom with them on the cell's own k-points. In our tests on small cells of metals, the k-points left errors of up to 4 meV per atom in the mixing energy.", "Neither end member was found to have moments, and the cell was calculated without spin. Another cell, which was started with parallel spins on Nb, gave a mixing energy of 2.0 meV per atom, at x = 0.75.", "The structure is the supercell's average, in Zr3Zn3N's symmetry, and the atoms lie up to 0.16 Å from its sites. A learned potential took the relaxation's first steps, and DFT finished it.", "The ZrN on the hull lies 16 meV per atom below a measured form, which is in space group Fm-3m (COD 1538058)."]}, "run_times": {"this_property": ["r²SCAN single point, 6 runs (28 atoms): from 15 s (4×4×4 k-mesh, light settings) to 44 s (4×4×4 k-mesh, spin-polarised, light settings) on 4 vCPUs (AMD EPYC), summing to 3.6 min.", "r²SCAN single point, 6 runs: from 12 s (28 atoms, 6×6×6 k-mesh) to 66 s (56 atoms, 32 k-points, spin-polarised, light settings) on 16 vCPUs (AMD EPYC), summing to 2.5 min.", "r²SCAN relaxation (28 atoms, 5×5×5 k-mesh, spin-polarised, 4 steps): 23 s on 16 vCPUs (AMD EPYC).", "r²SCAN single point with band energies (28 atoms, 5×5×5 k-mesh, bands at 29 k-points): 12 s on 16 vCPUs (AMD EPYC).", "The learned potential PET-MAD, first guess at the structure, which DFT may not use (28 atoms): 16 s on 4 vCPUs (AMD EPYC).", "r²SCAN single point, 4 runs (28 atoms): from 20 s (108 k-points, light settings) to 41 s (6×6×6 k-mesh) on 4 vCPUs (Intel Xeon), summing to 2.0 min.", "r²SCAN single point, 11 runs: from 6 s (28 atoms, 5×5×5 k-mesh, spin-polarised, light settings) to 5.8 min (56 atoms, 108 k-points) on 16 vCPUs, summing to 14 min.", "r²SCAN relaxation, 4 runs (5 steps): from 19 s (28 atoms, 5×5×5 k-mesh) to 13 min (56 atoms, 60 k-points, spin-polarised) on 16 vCPUs, summing to 24 min.", "r²SCAN single point with band energies (28 atoms, 5×5×5 k-mesh, bands at 29 k-points): 15 s on 16 vCPUs (Intel Xeon).", "The learned potential PET-OMat, relaxations of the shaken end members, with the choice of their supercell (56 atoms): 37 s on 4 vCPUs (Intel Xeon).", "icet and the learned potential PET-OMat, search for a special quasirandom structure, and its relaxation to start DFT from (56 atoms): 42 s on 4 vCPUs (Intel Xeon).", "Together these used 11 vCPU-hours.", "Its runs, timed or not, include those on its pure end members."]}}